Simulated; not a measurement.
{"formula": "Li3Ni4SbO8", "space_group": "C2/m", "property": "magnetic ground state among collinear orders", "method": {"name": "r²SCAN+U (U = 2.4 eV on Ni)", "program": "dft", "known_error": "On oxides and halides with a U in our tests, it told rightly whether a magnet has a net moment or is an antiferromagnet in 158 of 184, missed measured ordered moments by 0.3 μB on average, and gave an order to 10 of 11 that really have none. Its competing phases and elements may have used any of our builds. Put on one zero, their energies agreed within 0.13 meV per atom in nine of ten, but about one magnetic run in fifty ended in another state."}, "notes": ["The moments are spins alone, and a site's is that within a sphere whose radius is about 0.4 of its atom's shortest bond.", "A label such as Ni1 counts that element's sites, in the structure's order.", "The values with spin–orbit coupling rest on a further run, with no atom moved and the spins started along c. All the others leave it out.", "In our tests on oxides of divalent Mn or Ni, the gap in r²SCAN with a U was mostly too narrow, by up to 1.8 eV."], "caution": "Some of these results are doubtful; see the notes after them.", "structure": {"cell": {"a": 10.179, "b": 6.018, "c": 6.016, "beta": 125.59}, "sites": [["Li", "2a", 0, 0, 0], ["Li", "4f", 0.25, 0.25, 0.5], ["Ni", "2b", 0, 0.5, 0], ["Ni", "2c", 0, 0, 0.5], ["Ni", "4e", 0.25, 0.25, 0], ["Sb", "2d", 0, 0.5, 0.5], ["O", "4i", 0.25, 0, 0.7669], ["O", "4i", 0.2611, 0, 0.2563], ["O", "8j", 0.0015, 0.2644, 0.2659]], "relaxed_in": "r²SCAN+U (U = 2.4 eV on Ni)", "starting_structure": "a calculated one from the Materials Project"}, "values": {"magnetic_order": "ferrimagnetic", "kind_of_order_is_decided_in_this_method": true, "net_moment_μB_per_formula_unit": 4.0, "magnetisation_T": 0.31, "site_moments_μB": {"Ni1": -1.66, "Ni2": 1.66, "Ni3": 1.68, "O1": 0.1, "O2": 0.09, "O3": 0.04}, "with_spin_orbit": {"sizes_of_spin_moments_μB": {"Ni": 1.67}, "net_spin_moment_μB_per_formula_unit": 4.0}, "without_it_on_the_same_k_points": {"sizes_of_spin_moments_μB": {"Ni": 1.67}, "net_spin_moment_μB_per_formula_unit": 4.0}, "list_of_orders": [{"order": "the ground state's order (spins opposed in all of the Ni1–Ni3 pairs at 2.96 Å, none of the Ni2–Ni3 pairs at 2.98 Å, none of the Ni3–Ni3 pairs at 3.01 Å, all of the Ni1–Ni2 pairs at 4.14 Å and all at 4.25 Å)", "energy_meV_per_magnetic_atom": -49}, {"order": "spins opposed in none of the Ni1–Ni3 pairs at 2.96 Å, all of the Ni2–Ni3 pairs at 2.98 Å, none of the Ni3–Ni3 pairs at 3.01 Å, all of the Ni1–Ni2 pairs at 4.14 Å and all at 4.25 Å", "energy_meV_per_magnetic_atom": -49}, {"order": "spins opposed in half of the Ni1–Ni3 pairs at 2.96 Å, half of the Ni2–Ni3 pairs at 2.98 Å, all of the Ni3–Ni3 pairs at 3.01 Å, all of the Ni1–Ni2 pairs at 4.14 Å and all at 4.25 Å", "energy_meV_per_magnetic_atom": -46}, {"order": "parallel spins", "energy_meV_per_magnetic_atom": 0}]}, "ground_state": {"method": "r²SCAN+U", "program": "dft", "energy_above_hull_meV_per_atom": 38}, "notes_on_the_results": {"notes": ["By their coarse meshes of k-points, the list's energies can be several meV off.", "Spins are opposed in all of the Ni1–Ni3 pairs at 2.96 Å and in none of the Ni2–Ni3 pairs at 2.98 Å. The pairs that O bridges at over 140° are Ni–O–Ni at 4.14 Å (174°) and 4.25 Å (173°), all opposed.", "This is the lowest state found from 15 collinear starts. The list's distances and energies, per Ni, are from rougher runs with fewer k-points, on the structure relaxed from parallel spins. With the full k-points, and relaxed only where that promised a gain, this state lies 49 meV per Ni below parallel spins. Relaxing this order promised next to no gain, so its structure is the one to which the parallel start relaxed. The list leaves out further states, from −33 up."]}}